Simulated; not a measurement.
{"formula": "BaY2MnS5", "space_group": "I4/mcm", "property": "electric field gradients and quadrupole couplings", "method": {"name": "r²SCAN", "program": "dft", "known_error": "In our tests on 74 crystals, none a known magnet or with a U, 83 quadrupole couplings lay typically 10% from the measured ones, but small ones can be far off, and in four salts with nearly degenerate d orbitals Fe's Mössbauer splittings were mostly 1.6 to 3 times too large."}, "notes": ["The gradients are for atoms at rest. Vzz is the tensor's principal value of largest size. A coupling is the size of eQVzz/h, for the isotope's tabulated quadrupole moment Q (Stone, IAEA, INDC(NDS)-0833, 2021). A site's number counts its element's sites in the structure's order.", "The gradients are those of the magnetic state, whose order, uneven filling of the orbitals or slight distortion can give a site a gradient or an asymmetry that the structure's symmetry forbids. Where it makes a site's atoms differ, the largest is given. An NQR line leaves out the hyperfine field of that order, which would split it.", "The remaining notes are on the crystal's structure and ground state.", "r²SCAN can choose the wrong magnetic order, or give one to a crystal that really has none."], "caution": "The crystal's structure or ground state is in some doubt; see the notes after the results.", "structure": {"cell": {"a": 7.721, "c": 13.65}, "sites": [["Ba", "4a", 0, 0, 0.25], ["Y", "8h", 0.1621, 0.6621, 0], ["Mn", "4b", 0, 0.5, 0.25], ["S", "4c", 0, 0, 0], ["S", "16l", 0.1508, 0.6508, 0.3706]], "relaxed_in": "r²SCAN", "starting_structure": "a guess, made by putting other elements into another crystal's structure, and relaxing or resizing it with learned potentials"}, "values": {"sites": {"Ba": {"Vzz_1e21_V_per_m2": -4.1, "asymmetry": 0.0, "isotope": "137Ba", "quadrupole_coupling_size_MHz": 23.4, "highest_NQR_line_MHz": 11.7}, "Y": {"Vzz_1e21_V_per_m2": 1.24, "asymmetry": 0.55}, "Mn": {"Vzz_1e21_V_per_m2": -3.83, "asymmetry": 0.0, "Vzz_axis": "along c", "isotope": "55Mn", "quadrupole_coupling_size_MHz": 30.6, "highest_NQR_line_MHz": 9.17}, "S1": {"Vzz_1e21_V_per_m2": -4.1, "asymmetry": 0.0, "isotope": "33S", "quadrupole_coupling_size_MHz": 6.88, "highest_NQR_line_MHz": 3.44}, "S2": {"Vzz_1e21_V_per_m2": 1.81, "asymmetry": 0.63, "isotope": "33S", "quadrupole_coupling_size_MHz": 3.03, "highest_NQR_line_MHz": 1.61}}}, "ground_state": {"method": "r²SCAN", "program": "dft", "energy_above_hull_meV_per_atom": 78, "magnetic_order": "antiferromagnetic"}, "notes_on_the_results": {"notes": ["By Löwdin's projections, Mn's d orbitals hold 5.43 electrons, and dxy + dx²−y² − (dxz + dyz)/2 − dz² is −0.04, with z along the axis of Vzz. These counts move charge from anions to cations, so they compare only between sites with like neighbours, and to about 0.03 electron. A positive imbalance makes Vzz more positive, but uneven p orbitals, which aren't counted, often outweigh it.", "The remaining notes are on the crystal's structure and ground state.", "Without a U, the gap in r²SCAN of a compound with moments on an open d shell can be several times too narrow."]}, "run_times": {"this_property": ["r²SCAN single point with electric field gradients (18 atoms, 5×5×5 k-mesh, spin-polarised): 18 s on 16 vCPUs (AMD EPYC).", "r²SCAN single point (18 atoms, 5×5×5 k-mesh, spin-polarised): 29 s on 16 vCPUs (AMD EPYC).", "Together these used 13 vCPU-minutes."]}}